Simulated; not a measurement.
{"formula": "MgPdPt", "space_group": "P6_3/mmc", "property": "plasma frequency and Fermi velocity", "method": {"name": "r²SCAN", "program": "The DFT code and BoltzTraP2 26.3.1", "known_error": "In our tests on 28 metals, its plasma frequencies missed the measured ones by 13% in the median and were mostly too high, most of all in the magnets Fe and FeSn, at 1.7 and 2.6 times the measured."}, "notes": ["BoltzTraP2 interpolated the bands from 1105 irreducible k-points. The sums over the Fermi surface are at 300 K, without spin–orbit coupling. The plasma frequency is Drude's, unscreened. All electrons are taken to have one mean free path λ, which isn't calculated. Correlations that make electrons heavier are left out."], "structure": {"cell": {"a": 4.436, "c": 5.405}, "sites": [["Mg", "2c", "1/3", "2/3", 0.25], ["Pd", "2d", "1/3", "2/3", 0.75], ["Pt", "2a", 0, 0, 0]], "relaxed_in": "r²SCAN", "starting_structure": "a calculated one from the Alexandria database"}, "values": {"plasma_frequency_eV": 4.21, "rms_fermi_velocity_1e5_m_per_s": 4.15, "resistivity_times_mean_free_path_1e-16_ohm_m2": 13.9, "lowest_plasma_frequency_eV": 3.71, "highest_plasma_frequency_eV": 5.07, "resistivity_times_mean_free_path_along_best_axis_1e-16_ohm_m2": 9.49, "resistivity_times_mean_free_path_along_worst_axis_1e-16_ohm_m2": 18.1}, "ground_state": {"method": "r²SCAN", "program": "dft", "energy_above_hull_meV_per_atom": 57, "magnetic_order": "none"}, "notes_on_the_results": {"notes": ["The plasma frequency is 3.71 eV in the ab plane and 5.07 along c, with a root mean square of 4.21. On their own k-mesh, these sums have 0.60 states per eV and atom at the Fermi level.", "The resistivity times λ is 18.1 × 10⁻¹⁶ Ω m² in the ab plane and 9.49 along c, with a harmonic mean of 13.9."]}, "run_times": {"this_property": ["r²SCAN single point with band energies, 5 runs (6 atoms, 648 k-points): from 15 s (bands at 189 k-points) to 33 s (bands at 320 k-points) on 4 vCPUs (Intel Xeon), summing to 1.9 min.", "r²SCAN single point with band energies, 2 runs (6 atoms, 648 k-points): 14 s (bands at 432 k-points) and 15 s (bands at 1,105 k-points) on 16 vCPUs (Intel Xeon).", "BoltzTraP2, band interpolation and Boltzmann transport, 4 runs (6 atoms, 5 bands): from 7 s (80 irreducible k-points) to 18 s (1,105 irreducible k-points) on 4 vCPUs (Intel Xeon), summing to 45 s.", "Together these used 18 vCPU-minutes."]}}